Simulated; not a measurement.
{"material": "amorphous SiO₂/largely crystalline HfO₂ with an oxide layer of 75% Sn and 25% Ti", "family": "dipole layers between amorphous silica and largely crystalline hafnia", "design": {"dopant": "Ti", "codopant": "Sn", "share": 75}, "added_cations_1e14_per_cm2": {"Sn": 5.44, "Ti": 1.81}, "method": "Learned potentials made this structure. NEP89 quenched the two films, and PET-MAD relaxed them, and then, with every mass set to 25 u, melted the middle of the stack at 5000 K, held it at 3200 K for 4.5 ps, cooled it to 1400 K in 9 ps and then to 100 K, and relaxed it. r²SCAN at 500 eV (PAW, Γ point, dipole correction) then relaxed it for up to 12 steps, towards 0.12 eV/Å. Atoms tagged 0 stayed where the potentials put them, and those tagged 2 moved as one body. The undoped stacks' and crystalline oxides' values were calculated beforehand in the DFT code, with the same PAW files. A threshold shift is the vacuum step of a blank, which is the same stack with a layer of HfO₂, less this stack's.", "check_against_measurements": "This method missed its check: for six elements, differences between mean shifts were 0.32 V off, where 0.25 was allowed and predicting no change gives 0.44. That supports a large change's direction, and not its size. The other quantities are unchecked. No measured shift was compared for Sn. Measured with Ti alone, in other stacks: about +0.25 V for 1 nm of its oxide (Maeng et al., Applied Physics Letters 96, 082905, 2010).", "limits": "There is no silicon channel, gate metal or fixed charge, and the layer was put at the interface by hand. The potentials have no explicit long-range electrostatics. PET-MAD's energies favour large dipoles more than r²SCAN's do, so it probably exaggerates differences between layers. The slab's free faces can set its gap. The melt's height is fixed by an assumed volume for each oxide, which the added thickness mostly repeats.", "note": "This is one small glass. Its step scatters from glass to glass by 0.6 to 1.2 V, depending on the layer, so only the mean of many is a prediction. A state's shares are as the DFT code divides it among the atoms, and another division would give other shares.", "zero_of_the_shifts": "The blank only adds HfO₂ to HfO₂, which should shift nothing, yet its vacuum step lies 0.26 ± 0.05 V from that of the stack with no layer, for an unknown cause. So the zero of these shifts is unsure by about that much, and those from the blank were mostly more negative than the measured ones. This layer's mean shift is negative from the blank and positive from the stack with no layer, so the calculation doesn't show which way it moves a threshold.", "threshold_shift_of_all_cells_V": {"mean": -0.177, "standard_error": 0.064, "cells": 120, "mean_from_the_stack_with_no_layer": 0.059}, "r2SCAN": {"vacuum_step_hafnia_less_silica_eV": -0.861, "slab_gap_eV": 2.964, "highest_filled_state_shares": {"O": 0.95, "Si": 0.0, "Hf": 0.05, "Sn": 0.0, "Ti": 0.0}, "lowest_empty_state_shares": {"O": 0.49, "Si": 0.0, "Hf": 0.08, "Sn": 0.25, "Ti": 0.17}, "threshold_shift_V": -0.766, "largest_force_left_eV_per_angstrom": 0.068, "dopants": {"Sn": {"effective_coordination_number": 5.19, "oxygen_bond_angstrom": 2.042, "share_of_its_oxygens_on_Si": 0.08, "share_of_its_oxygens_on_Hf": 0.77}, "Ti": {"effective_coordination_number": 4.35, "oxygen_bond_angstrom": 1.898, "share_of_its_oxygens_on_Si": 0.22, "share_of_its_oxygens_on_Hf": 0.44}}, "Si_O_Si_bridges": 45, "oxygens_on_one_Si": 6, "O_O_bonds": 0}, "structure_from_the_learned_potentials": {"cell_angstrom": [10.5, 10.5, 29.0], "elements": "O O O Si O Si Si Si O O O O O O Si O Si Si O O O O O O Si O Si O O Si Si Si O Si O O O Si Si O O O O O O O O Si O O O Si O Si O O O O O O Si O Si O Si O Si O Si O Si O O O O O O O Hf O O O O O O Hf Hf Hf O Hf O Hf O O Hf O O O O O O O O O O Hf O O Hf O O O O Hf O Hf Hf O O O O Hf O Hf O O Hf O O O Hf Hf O O Hf Hf Hf Hf O Hf Hf O O Hf O Sn O Sn Sn O Ti Sn O O O O O O O Ti O O O Sn O O O Sn", "tags": "101000111111111001111000110001010101111100111011101011100000001001110000112112112122122211111222121211211222112211112222212112211111212222212221111111111111111111111111", "positions_angstrom": [[6.006, 7.635, 11.288], [4.009, 0.845, 5.637], [0.572, 2.988, 11.836], [4.506, 9.771, 5.752], [3.148, 3.468, 6.105], [2.521, 4.906, 6.701], [3.265, 4.909, 9.669], [9.412, 2.923, 9.044], [4.864, 9.742, 12.035], [9.731, 5.026, 10.917], [7.292, 4.087, 12.08], [10.259, 8.668, 12.216], [1.829, 5.197, 10.416], [8.423, 6.321, 12.69], [6.04, 3.053, 12.193], [4.399, 2.02, 7.997], [7.486, 9.611, 5.944], [4.351, 2.12, 9.667], [3.627, 1.166, 13.009], [3.654, 0.799, 10.272], [6.635, 1.854, 13.197], [7.993, 0.663, 5.802], [10.472, 0.589, 6.187], [8.596, 8.468, 5.529], [6.155, 9.234, 11.248], [7.287, 5.78, 10.168], [9.773, 7.464, 6.085], [3.448, 8.718, 5.041], [9.188, 4.302, 8.215], [3.543, 0.154, 11.758], [3.411, 1.947, 6.7], [8.198, 5.299, 11.449], [0.634, 7.739, 5.196], [7.946, 1.558, 14.115], [2.069, 1.305, 7.358], [2.167, 9.806, 11.711], [1.22, 7.786, 15.359], [9.15, 9.518, 11.358], [0.606, 4.159, 10.668], [6.495, 0.739, 17.276], [2.666, 6.396, 5.993], [0.243, 10.16, 8.582], [9.031, 8.781, 9.906], [3.365, 3.343, 9.959], [8.277, 0.205, 14.99], [9.349, 5.873, 6.012], [6.011, 9.781, 9.714], [1.272, 8.462, 11.568], [1.037, 8.078, 9.99], [8.902, 1.745, 8.081], [5.631, 2.457, 10.698], [9.834, 4.478, 6.726], [4.545, 5.679, 10.297], [9.773, 1.992, 11.7], [0.496, 3.15, 9.366], [1.863, 9.152, 6.881], [10.144, 7.732, 7.662], [6.03, 9.548, 5.171], [9.42, 3.087, 5.921], [0.948, 4.583, 6.875], [9.185, 1.55, 6.48], [3.348, 5.159, 8.058], [5.874, 6.584, 10.074], [7.209, 9.273, 7.506], [2.166, 7.961, 5.767], [8.781, 2.588, 10.511], [10.371, 8.633, 8.99], [5.024, 2.461, 15.351], [1.078, 0.036, 7.242], [4.611, 9.432, 7.35], [5.838, 8.989, 8.304], [5.655, 7.423, 8.693], [8.123, 2.534, 15.465], [0.429, 5.909, 18.053], [1.563, 4.36, 23.907], [3.289, 7.12, 16.956], [8.286, 7.482, 19.148], [4.002, 0.85, 23.956], [9.625, 4.276, 18.526], [5.588, 4.372, 20.255], [1.598, 2.613, 21.95], [8.764, 9.894, 17.492], [1.562, 0.859, 23.903], [6.815, 7.854, 23.907], [0.077, 0.09, 19.894], [5.44, 4.354, 22.433], [0.191, 4.356, 22.431], [8.108, 6.103, 23.531], [2.889, 9.573, 14.603], [6.936, 2.82, 19.859], [2.764, 7.829, 20.102], [1.443, 6.157, 19.853], [2.508, 2.695, 14.93], [4.005, 4.352, 23.957], [5.439, 0.852, 22.434], [9.252, 0.855, 23.959], [2.704, 5.518, 14.603], [1.6, 9.604, 21.949], [5.579, 8.498, 17.213], [9.255, 4.354, 23.957], [7.529, 7.798, 15.559], [3.356, 2.428, 18.392], [9.571, 2.607, 22.141], [3.261, 0.579, 16.606], [8.108, 4.661, 17.292], [8.106, 9.602, 23.532], [9.576, 9.608, 22.143], [4.323, 2.602, 22.144], [4.272, 7.696, 18.732], [0.357, 4.492, 20.232], [6.85, 6.105, 21.948], [9.574, 6.105, 22.138], [0.32, 7.912, 20.3], [1.97, 2.318, 16.802], [5.582, 7.648, 20.266], [9.181, 1.335, 16.95], [8.105, 2.604, 23.534], [4.324, 9.601, 22.141], [6.851, 9.599, 21.95], [6.814, 4.356, 23.904], [1.564, 7.853, 23.901], [8.615, 6.343, 14.635], [1.6, 6.101, 21.945], [6.697, 3.717, 16.286], [8.144, 4.564, 19.938], [4.325, 6.102, 22.141], [0.188, 0.858, 22.434], [5.658, 1.201, 20.091], [3.706, 9.849, 18.947], [0.584, 0.688, 16.348], [1.902, 9.568, 19.887], [4.794, 0.945, 18.296], [9.256, 7.852, 23.954], [5.656, 6.049, 18.15], [0.191, 7.854, 22.429], [5.443, 7.852, 22.434], [2.855, 6.102, 23.529], [2.854, 2.604, 23.532], [4.004, 7.852, 23.958], [4.199, 4.366, 18.207], [2.856, 9.601, 23.531], [6.848, 2.603, 21.951], [6.811, 0.853, 23.904], [5.63, 6.77, 16.024], [6.967, 5.33, 15.04], [9.534, 8.982, 19.104], [4.818, 7.314, 14.376], [6.965, 9.632, 16.21], [1.777, 9.534, 16.28], [10.225, 5.553, 15.334], [3.852, 3.89, 14.595], [1.488, 5.945, 16.278], [2.065, 7.309, 12.355], [0.071, 2.887, 17.329], [4.801, 3.786, 13.006], [9.904, 0.451, 11.246], [8.539, 2.264, 18.661], [5.556, 10.227, 14.852], [7.614, 9.65, 11.897], [4.183, 0.772, 14.747], [9.2, 1.944, 13.196], [2.415, 4.308, 17.077], [5.862, 3.072, 18.07], [2.912, 7.555, 14.09], [3.281, 5.653, 19.329], [4.824, 4.777, 16.173], [1.064, 8.968, 18.065], [6.912, 6.178, 19.843]]}, "structure_after_r2SCAN": {"cell_angstrom": [10.5, 10.5, 29.0], "elements": "O O O Si O Si Si Si O O O O O O Si O Si Si O O O O O O Si O Si O O Si Si Si O Si O O O Si Si O O O O O O O O Si O O O Si O Si O O O O O O Si O Si O Si O Si O Si O Si O O O O O O O Hf O O O O O O Hf Hf Hf O Hf O Hf O O Hf O O O O O O O O O O Hf O O Hf O O O O Hf O Hf Hf O O O O Hf O Hf O O Hf O O O Hf Hf O O Hf Hf Hf Hf O Hf Hf O O Hf O Sn O Sn Sn O Ti Sn O O O O O O O Ti O O O Sn O O O Sn", "tags": "101000111111111001111000110001010101111100111011101011100000001001110000112112112122122211111222121211211222112211112222212112211111212222212221111111111111111111111111", "positions_angstrom": [[5.93, 7.653, 11.283], [4.009, 0.845, 5.637], [0.446, 3.024, 11.888], [4.506, 9.771, 5.752], [3.148, 3.468, 6.105], [2.521, 4.906, 6.701], [3.205, 4.907, 9.669], [9.377, 2.924, 9.052], [4.772, 9.786, 11.984], [9.644, 5.042, 10.93], [7.164, 4.1, 12.064], [10.16, 8.686, 12.171], [1.764, 5.188, 10.412], [8.258, 6.345, 12.658], [5.884, 3.093, 12.136], [4.399, 2.02, 7.997], [7.486, 9.611, 5.944], [4.28, 2.121, 9.641], [3.36, 1.155, 12.898], [3.57, 0.79, 10.194], [6.423, 1.87, 13.12], [7.993, 0.663, 5.802], [10.472, 0.589, 6.187], [8.596, 8.468, 5.529], [6.077, 9.254, 11.235], [7.21, 5.774, 10.142], [9.773, 7.464, 6.085], [3.448, 8.718, 5.041], [9.188, 4.302, 8.215], [3.418, 0.125, 11.661], [3.411, 1.947, 6.7], [8.096, 5.298, 11.432], [0.634, 7.739, 5.196], [7.716, 1.543, 14.032], [2.069, 1.305, 7.358], [2.079, 9.741, 11.58], [0.821, 7.775, 15.225], [9.063, 9.556, 11.329], [0.527, 4.174, 10.702], [6.136, 0.747, 17.145], [2.666, 6.396, 5.993], [0.243, 10.16, 8.582], [8.952, 8.846, 9.863], [3.284, 3.336, 9.935], [7.943, 0.174, 14.886], [9.349, 5.873, 6.012], [5.975, 9.797, 9.7], [1.152, 8.419, 11.512], [0.924, 8.008, 9.952], [8.902, 1.745, 8.081], [5.554, 2.474, 10.643], [9.834, 4.478, 6.726], [4.476, 5.689, 10.301], [9.657, 2.019, 11.712], [0.448, 3.135, 9.419], [1.863, 9.152, 6.881], [10.144, 7.732, 7.662], [6.03, 9.548, 5.171], [9.42, 3.087, 5.921], [0.948, 4.583, 6.875], [9.185, 1.55, 6.48], [3.348, 5.159, 8.058], [5.808, 6.591, 10.078], [7.209, 9.273, 7.506], [2.166, 7.961, 5.767], [8.693, 2.615, 10.499], [10.303, 8.651, 8.975], [4.674, 2.433, 15.22], [1.078, 0.036, 7.242], [4.611, 9.432, 7.35], [5.838, 8.989, 8.304], [5.655, 7.423, 8.693], [7.817, 2.521, 15.386], [-0.003, 5.944, 17.894], [1.019, 4.415, 23.732], [2.911, 7.112, 16.746], [7.813, 7.514, 18.991], [3.458, 0.906, 23.782], [9.18, 4.305, 18.37], [5.076, 4.396, 20.072], [1.054, 2.669, 21.776], [8.37, 9.878, 17.34], [1.018, 0.915, 23.729], [6.271, 7.91, 23.733], [-0.402, 0.12, 19.686], [4.896, 4.409, 22.259], [-0.352, 4.412, 22.257], [7.564, 6.158, 23.357], [2.529, 9.556, 14.496], [6.466, 2.862, 19.71], [2.287, 7.875, 19.929], [0.985, 6.196, 19.692], [2.177, 2.717, 14.787], [3.461, 4.408, 23.783], [4.896, 0.908, 22.26], [8.709, 0.911, 23.785], [2.364, 5.492, 14.492], [1.056, 9.66, 21.775], [5.184, 8.506, 17.065], [8.712, 4.41, 23.782], [7.188, 7.757, 15.498], [2.952, 2.437, 18.23], [9.027, 2.663, 21.967], [2.853, 0.597, 16.452], [7.684, 4.716, 17.112], [7.562, 9.658, 23.358], [9.032, 9.663, 21.969], [3.779, 2.658, 21.969], [3.808, 7.744, 18.555], [-0.153, 4.556, 20.078], [6.306, 6.161, 21.774], [9.03, 6.161, 21.963], [-0.157, 7.942, 20.131], [1.57, 2.342, 16.647], [5.094, 7.692, 20.093], [8.796, 1.339, 16.883], [7.561, 2.66, 23.36], [3.781, 9.657, 21.967], [6.307, 9.655, 21.776], [6.27, 4.412, 23.73], [1.02, 7.909, 23.726], [8.259, 6.274, 14.603], [1.057, 6.157, 21.77], [6.309, 3.67, 16.133], [7.646, 4.613, 19.76], [3.781, 6.158, 21.966], [-0.355, 0.914, 22.259], [5.172, 1.239, 19.928], [3.264, 9.882, 18.783], [0.186, 0.71, 16.181], [1.451, 9.615, 19.724], [4.387, 0.959, 18.116], [8.712, 7.908, 23.779], [5.204, 6.073, 18.007], [-0.352, 7.909, 22.254], [4.899, 7.907, 22.26], [2.312, 6.157, 23.355], [2.311, 2.66, 23.358], [3.461, 7.907, 23.783], [3.78, 4.387, 18.084], [2.312, 9.657, 23.357], [6.304, 2.658, 21.777], [6.268, 0.909, 23.73], [5.295, 6.738, 15.908], [6.577, 5.275, 14.869], [9.089, 8.986, 18.947], [4.527, 7.319, 14.256], [6.599, 9.619, 16.089], [1.342, 9.558, 16.112], [9.884, 5.451, 15.223], [3.533, 3.886, 14.441], [1.101, 5.932, 16.142], [1.907, 7.257, 12.299], [-0.325, 2.88, 17.246], [4.604, 3.8, 12.897], [9.824, 0.487, 11.247], [8.099, 2.315, 18.545], [5.2, 10.214, 14.743], [7.532, 9.678, 11.884], [3.826, 0.755, 14.643], [9.01, 1.946, 13.18], [1.995, 4.316, 16.958], [5.446, 3.078, 17.914], [2.615, 7.532, 14.081], [2.81, 5.707, 19.137], [4.445, 4.751, 16.037], [0.65, 8.986, 17.899], [6.44, 6.229, 19.688]]}, "run_times": ["melt and quench of 2 cells with the learned potential PET-MAD, 64 runs (168 atoms): 2,033 to 5,583 s each on 4 vCPUs (AMD EPYC, Intel Xeon).", "r²SCAN relaxation, 127 runs (168 atoms): 109 to 1,089 s each on 16 vCPUs (AMD EPYC, Intel Xeon).", "HSE06 single point, 3 runs (168 atoms): 490 to 1,494 s each on 16 vCPUs (AMD EPYC, Intel Xeon)."]}